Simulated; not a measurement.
{"material": "amorphous Al₇₀Si₃₀ oxide", "family": "silicate glasses and oxynitrides", "design": {"base": "Al", "second": "Si", "second_percent": 30, "third": null, "third_percent": 0, "fourth": null, "fourth_percent": 0, "nitrogen": 0}, "nominal_atomic_percent": {"Al": 26.42, "O": 62.26, "Si": 11.32}, "method": "One cell of this glass, which learned potentials quenched from the melt and DFT then relaxed. One cell's values scatter about the glass's. Springs kept the hot anions from pairing. So fast a quench leaves more disorder than a real glass has, and the composition may really crystallise or unmix. VASP then calculated the cells in r²SCAN+rVV10 at one k-point, without spin. A cell counts as relaxed if no force is over 0.15 eV/Å. A learned potential proposes how the ions follow a strain or a field, and directions in which it slides are pinned. That can leave one cell's modulus a fifth too high. The moduli are Voigt's averages, an upper bound. Neighbours are counted within 1.32 times the cation's usual distance to its three nearest anions, and their means are over the cations. The mean bond length averages each kind of bond's median. The formation energy is from the elements' crystals and molecules, whose runs had their own cutoff and k-meshes, with no correction. The electrons' responses are plain r²SCAN's. The spectrum is of independent electrons on a finer mesh, with the empty bands raised by HSE06's shift. Tauc's line is fitted where α is 30,000 to 200,000 per cm, and no gap is given where it ends well below the cells' lowest transitions. The index is at 633 nm, from ε∞ in a finite field, with that spectrum's dispersion.", "check_against_measurements": {"summary": "Against measurements on dense films and bulk glasses of oxides and oxynitrides, this method's mean error, and its root-mean-square error in a change, were: density 1% low and 5% (45 cases); Young's modulus 18% low and 21% (29 cases); index 1% high and 3% (34 cases); dielectric constant κ 3% low and 37% (76 cases); Tauc gap 13% low and 23% (31 cases, and 1 with no value). Over amorphous materials of all sorts, they were 1% high and 2% for 50 bond lengths, and 1% high and 13% for 53 coordination numbers. No formation energy or thermal conductivity was compared.", "properties": {"density": {"bar": "met", "least_change_taken_as_resolved": "12%"}, "Young's modulus": {"bar": "missed, with an error in a change of 21% (23% among films), against a bar of 11% and 64% for predicting no change", "least_change_taken_as_resolved": "26%"}, "refractive index": {"bar": "missed, with an error in a change of 4.1% among films, against a bar of 3.5% and 19% for predicting no change", "least_change_taken_as_resolved": "7%"}, "dielectric constant κ": {"bar": "missed, with an error in a change of 37% (45% among films), against a bar of 15% and 90% for predicting no change", "least_change_taken_as_resolved": "57%"}, "Tauc gap": {"bar": "missed, with an error in a change of 23%, against a bar of 9% and 39% for predicting no change", "least_change_taken_as_resolved": "26%"}, "mean bond length": {"bar": "missed, with an error in a change of 2.7% among films, against a bar of 2% and 22% for predicting no change", "least_change_taken_as_resolved": "4%"}, "mean coordination number": {"bar": "missed, with an error in a change of 13% (15% among films), against a bar of 10% and 69% for predicting no change", "least_change_taken_as_resolved": "17%"}}}, "atoms_in_the_cell": {"Al": 26, "O": 61, "Si": 11}, "density_g_per_cm3": 2.855, "youngs_modulus_gpa": 104.571, "mean_coordination": 4.378, "mean_bond_length_angstrom": 1.754, "formation_energy_ev_per_atom": -3.105, "bulk_modulus_gpa": 81.35, "shear_modulus_gpa": 40.665, "failures": [], "structure_from_the_learned_potential": {"cubic_cell_side_angstrom": 10.507, "positions_angstrom": {"Al": [[3.671, 5.813, 0.954], [6.74, 7.083, 0.083], [7.485, 1.168, 5.75], [1.672, 9.919, 8.432], [3.81, 5.3, 7.024], [6.988, 9.272, 7.304], [2.568, 10.028, 3.562], [3.38, 4.635, 4.31], [6.216, 4.112, 6.475], [4.075, 8.465, 7.703], [0.447, 1.047, 5.725], [9.738, 8.099, 9.792], [9.772, 1.812, 1.761], [8.107, 5.622, 8.735], [9.092, 4.9, 6.195], [1.852, 3.076, 0.003], [1.194, 5.283, 2.155], [10.109, 3.221, 9.092], [5.868, 10.239, 9.825], [8.739, 4.637, 1.007], [3.463, 1.592, 4.924], [4.118, 3.162, 2.089], [1.387, 4.074, 7.217], [4.992, 8.655, 1.531], [7.606, 9.991, 1.557], [5.216, 6.863, 5.209]], "O": [[4.261, 0.248, 4.036], [8.234, 7.275, 9.3], [6.897, 0.784, 0.467], [3.159, 2.13, 0.851], [0.727, 0.365, 7.303], [6.225, 9.385, 2.628], [5.725, 2.603, 1.933], [5.334, 8.661, 5.057], [9.405, 8.173, 1.048], [4.979, 4.928, 5.503], [6.898, 6.481, 4.874], [5.035, 4.234, 7.938], [4.146, 1.971, 6.468], [9.961, 5.591, 1.969], [3.594, 2.885, 3.803], [3.569, 10.116, 7.317], [9.187, 0.72, 6.211], [2.306, 5.581, 8.062], [6.583, 3.166, 9.942], [6.729, 8.881, 0.342], [8.804, 7.618, 3.535], [4.399, 10.054, 0.516], [3.101, 6.891, 10.191], [6.151, 0.258, 6.685], [6.452, 5.663, 9.523], [0.162, 2.649, 0.45], [2.347, 8.241, 8.248], [9.371, 4.201, 4.641], [9.404, 1.719, 8.699], [1.946, 4.639, 0.761], [3.55, 6.534, 4.413], [7.595, 5.024, 7.187], [7.12, 2.795, 5.982], [0.756, 2.804, 5.748], [3.73, 8.6, 2.741], [3.892, 4.868, 2.504], [8.262, 2.977, 1.446], [8.093, 10.075, 8.351], [2.644, 4.43, 6.01], [4.476, 6.957, 6.918], [9.392, 6.578, 5.906], [7.878, 8.651, 5.974], [1.387, 4.483, 3.706], [2.212, 0.328, 9.789], [0.448, 6.887, 9.52], [10.153, 4.371, 7.514], [5.122, 1.055, 8.911], [1.432, 3.168, 8.788], [2.16, 0.067, 1.966], [1.785, 8.589, 4.235], [9.04, 4.54, 9.804], [10.393, 9.539, 8.983], [1.906, 0.703, 4.77], [2.053, 6.76, 2.235], [9.058, 0.28, 1.901], [5.186, 6.983, 1.04], [4.349, 4.394, 0.036], [6.932, 0.455, 4.287], [7.77, 6.158, 1.347], [5.649, 8.868, 8.479], [10.485, 2.253, 3.293]], "Si": [[0.232, 3.462, 4.313], [9.029, 7.017, 2.082], [1.974, 6.821, 9.087], [4.728, 0.794, 7.389], [9.553, 0.279, 8.009], [6.816, 2.364, 0.828], [2.982, 0.445, 0.663], [8.241, 7.349, 5.102], [5.716, 9.93, 4.128], [5.526, 4.307, 9.504], [2.713, 7.554, 3.463]]}}, "structure_relaxed_by_dft": {"cubic_cell_side_angstrom": 10.493, "positions_angstrom": {"Al": [[3.669, 5.806, 0.952], [6.722, 7.071, 0.08], [7.48, 1.165, 5.745], [1.684, 9.905, 8.41], [3.807, 5.283, 7.013], [6.98, 9.262, 7.311], [2.564, 10.012, 3.561], [3.381, 4.631, 4.3], [6.217, 4.114, 6.456], [4.067, 8.448, 7.68], [0.445, 1.043, 5.719], [9.719, 8.095, 9.772], [9.768, 1.806, 1.748], [8.091, 5.616, 8.727], [9.097, 4.919, 6.187], [1.858, 3.069, 10.489], [1.193, 5.274, 2.147], [10.097, 3.225, 9.083], [5.846, 10.226, 9.821], [8.727, 4.624, 1.013], [3.451, 1.596, 4.917], [4.112, 3.162, 2.084], [1.391, 4.059, 7.208], [4.99, 8.637, 1.533], [7.602, 9.962, 1.55], [5.208, 6.85, 5.204]], "O": [[4.258, 0.251, 4.037], [8.211, 7.27, 9.282], [6.886, 0.772, 0.467], [3.157, 2.125, 0.856], [0.734, 0.369, 7.294], [6.221, 9.357, 2.633], [5.716, 2.595, 1.934], [5.312, 8.647, 5.069], [9.38, 8.167, 1.038], [4.974, 4.923, 5.491], [6.889, 6.476, 4.849], [5.038, 4.218, 7.918], [4.129, 1.974, 6.463], [9.947, 5.586, 1.969], [3.584, 2.882, 3.792], [3.555, 10.103, 7.314], [9.178, 0.719, 6.201], [2.311, 5.562, 8.059], [6.578, 3.15, 9.924], [6.701, 8.863, 0.347], [8.785, 7.629, 3.523], [4.391, 10.041, 0.533], [3.092, 6.888, 10.183], [6.144, 0.263, 6.69], [6.438, 5.648, 9.51], [0.167, 2.651, 0.445], [2.342, 8.222, 8.224], [9.363, 4.208, 4.638], [9.388, 1.727, 8.688], [1.948, 4.63, 0.756], [3.549, 6.524, 4.405], [7.591, 5.032, 7.169], [7.1, 2.79, 5.956], [0.757, 2.801, 5.742], [3.724, 8.594, 2.743], [3.896, 4.867, 2.5], [8.255, 2.964, 1.443], [8.091, 10.055, 8.355], [2.638, 4.423, 5.996], [4.481, 6.936, 6.916], [9.398, 6.591, 5.883], [7.852, 8.643, 5.973], [1.392, 4.484, 3.701], [2.212, 0.327, 9.774], [0.44, 6.875, 9.508], [10.147, 4.376, 7.506], [5.104, 1.061, 8.912], [1.437, 3.153, 8.773], [2.14, 0.065, 1.968], [1.775, 8.577, 4.238], [9.021, 4.535, 9.793], [10.393, 9.529, 8.975], [1.904, 0.702, 4.764], [2.05, 6.754, 2.226], [9.055, 0.273, 1.872], [5.175, 6.964, 1.041], [4.338, 4.381, 0.035], [6.932, 0.441, 4.287], [7.755, 6.148, 1.342], [5.633, 8.859, 8.473], [10.471, 2.259, 3.278]], "Si": [[0.236, 3.461, 4.305], [9.013, 7.009, 2.077], [1.968, 6.81, 9.072], [4.716, 0.8, 7.385], [9.55, 0.28, 8.008], [6.811, 2.352, 0.831], [2.972, 0.442, 0.667], [8.231, 7.353, 5.086], [5.709, 9.909, 4.13], [5.517, 4.29, 9.488], [2.704, 7.542, 3.461]]}}, "run_times": ["melt and quench on the learned potential PET-MAD-S 1.6, 6 runs (98 to 101 atoms): 2,888 to 6,019 s each on 4 vCPUs (AMD EPYC, Intel Xeon).", "r²SCAN+rVV10 relaxation in VASP, 6 runs (98 to 101 atoms): 155 to 339 s each on 16 vCPUs (AMD EPYC, Intel Xeon).", "r²SCAN response to a field in VASP, 4 runs (98 atoms): 350 to 957 s each on 16 vCPUs (AMD EPYC, Intel Xeon).", "r²SCAN+rVV10 force constants in VASP, 4 runs (98 atoms): 333 to 620 s each on 16 vCPUs (AMD EPYC, Intel Xeon).", "r²SCAN+rVV10 elastic constants in VASP, 4 runs (98 to 101 atoms): 574 to 750 s each on 16 vCPUs (AMD EPYC, Intel Xeon).", "HSE06 levels in VASP, 4 runs (98 atoms): 84 to 164 s each on 16 vCPUs (AMD EPYC, Intel Xeon).", "r²SCAN optical spectrum in VASP, 4 runs (98 atoms): 275 to 672 s each on 16 vCPUs (AMD EPYC, Intel Xeon).", "r²SCAN+rVV10 elastic constants in VASP, with no result, 2 runs: 667 to 821 s each on 16 vCPUs (AMD EPYC)."]}